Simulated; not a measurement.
{"material": "amorphous W₅₂B₄₀Hf₈", "nominal_atomic_percent": {"B": 40.0, "Hf": 8.0, "W": 52.0}, "how_its_cells_were_made": "The learned potential PET-MAD-S 1.6 cooled 6 melts of about 100 atoms (starting temperature 4500 K) at 120 K/ps, with its pressure corrected to DFT's, to 45% of their starting temperature, and then to 300 K in a few ps. VASP, in r²SCAN at one k-point, without spin, then relaxed each glass's atoms and volume at 0 K. So fast a quench leaves more disorder than a real glass has, and the composition may really crystallise or unmix.", "cells": 6, "density": {"method": "The volume that VASP's r²SCAN gave after the learned potential's quench.", "known_error": "Against 31 measured amorphous metals it was 3% high on average, and its root-mean-square error in a change was 9%.", "g_per_cm3": 15.1}, "resistivity": {"method": "Calculated by the Kubo–Greenwood formula, in r²SCAN without spin, by our plane-wave PAW DFT code, at 500 eV on a shifted 3×3×3 mesh. The formula's delta function is broadened to a half-width of 0.1 eV at 1/e of its height. The cells' conductivities are averaged over the axes and then over the cells. The structure is VASP's relaxed one, with no thermal motion, so the temperature enters only by the Fermi function. Spin–orbit coupling, localisation beyond the cell, and a real sample's impurities, voids and surfaces are left out.", "known_error": "It narrowly missed our bar on 93 measured amorphous metals with under 40% of Mn, Fe and Co. It was about 10% low on average, and the root-mean-square error of the logarithm was 26% (32% among films), against 53% for one constant. By a split made afterwards, the 71 that are based on transition metals give 21% against 28%, with 83% of clearly different pairs in the right order, where our bar is 85%. All ten that measure over 300 µΩ cm came out at 0.4 to 0.7 of that. Only one of the 93 held nitrogen, and none was a boride or phosphide of an early transition metal.", "numerical_tests": "In tests on other cells, a 4×4×4 mesh moved seven resistivities by −2 to +7%. In PBEsol, 200 atoms moved three glasses' by about 1%, and raised a better conductor's by 19%. Our own sum on VASP's matrix elements agreed within 3% in three cells, in r²SCAN and PBEsol.", "cautions": ["Some of these results are doubtful; see the notes after them."], "at_300_k_microohm_cm": 183.0, "its_standard_error_over_the_cells": 9.0, "by_cell_microohm_cm": {"1": 176.0, "2": 196.0, "3": 157.0, "4": 201.0, "5": 212.0, "6": 166.0}, "at_other_broadenings_microohm_cm": {"0.05 eV": 198.0, "0.2 eV": 178.0, "0.4 eV": 171.0}, "notes_on_the_results": {"cautions": ["In cells 1, 2, 3, 5 and 6, the program found no broadening at which the conductivity is level at 300 K.", "Among the checked alloys that were calculated at 100 to 200 µΩ cm, one constant did as well as this method (22%), so a small difference from another such alloy may not be real."]}}, "thermal_conductivity": {"method": "The electrons' part is from the same Kubo–Greenwood sums, in r²SCAN without spin, by our plane-wave PAW DFT code. The vibrations' part is by the harmonic theory of Allen and Feldman, in r²SCAN without spin, by our plane-wave PAW DFT code. That relaxed the atoms of cells 1 and 2 again, and found the force constants by perturbation theory, at 500 eV and Γ with the levels smeared by 0.2 eV. They were interpolated to 4×4×4 wavevectors, and the theory's delta function was given a standard deviation of 0.6 to 0.61 meV. The structure is frozen at every temperature. Anharmonicity and the long free paths of sound waves are left out.", "known_error": "It failed our check on 17 totals from laboratories, with a root-mean-square error of the logarithm of 44%, against 42% for a guess from one resistivity for all. Without one paper's three Fe–Sn films, whose values are indirect, those are 27 and 39%. By a split made afterwards, the seven non-magnetic ones, all bulk glasses of Zr or Pd, give 9 and 15%, but are too few to judge by. The electrons' part has the resistivity's error. In five non-magnetic glasses the vibrations' part was 0.4 to 0.8 of what the measured total leaves after the Wiedemann–Franz law. Only room temperature was compared.", "cautions": ["Some of these results are doubtful; see the notes after them."], "total_at_300_k_w_per_m_k": 4.49, "electrons_part_at_300_k_w_per_m_k": 3.97, "their_lorenz_number_v2_per_k2": 2.42e-08, "vibrations_part_at_300_k_w_per_m_k": 0.52, "total_by_temperature_w_per_m_k": {"100 K": 1.76, "150 K": 2.48, "200 K": 3.17, "250 K": 3.84, "300 K": 4.49, "400 K": 5.81, "500 K": 7.16, "600 K": 8.53}, "notes_on_the_results": {"cautions": ["In cell 1, some interpolated modes away from Γ are imaginary, and are left out."]}}, "thermopower": {"method": "The same Kubo–Greenwood sums, in r²SCAN without spin, by our plane-wave PAW DFT code.", "known_error": "It isn't converged in the mesh or the broadening, and halving or doubling that flipped its sign in about a third of 270 alloys. In three papers' nine glasses, eight of them based on Ca or Ga, its sign was right, and its root-mean-square error was 4 µV/K, against 6 for guessing zero. It didn't follow their changes with composition.", "at_300_k_microvolt_per_k": -4.3, "its_standard_error_over_the_cells": 2.0, "at_other_broadenings_microvolt_per_k": {"0.05 eV": -2.8, "0.2 eV": -2.0}}, "density_of_states": {"method": "Our sums over the same levels, in r²SCAN without spin, by our plane-wave PAW DFT code, each broadened by exp(−x²/s²) with s = 0.15 eV, and counting both spins.", "known_error": "It wasn't checked against measurements. A measured Sommerfeld coefficient is larger than the bare one, by the electrons' coupling to vibrations and spins.", "at_the_fermi_level_per_ev_and_atom": 0.39, "bare_sommerfeld_coefficient_mj_per_k2_and_mole_of_atoms": 0.93, "by_depth_below_the_fermi_level_per_ev_and_atom": {"0.5 eV": 0.42, "1 eV": 0.49, "1.5 eV": 0.58, "2 eV": 0.65, "2.5 eV": 0.7, "3 eV": 0.75, "3.5 eV": 0.75, "4 eV": 0.7, "4.5 eV": 0.63, "5 eV": 0.5, "5.5 eV": 0.42, "6 eV": 0.35, "6.5 eV": 0.3, "7 eV": 0.25, "7.5 eV": 0.2, "8 eV": 0.19}}, "thermodynamics": {"method": "Our harmonic sums over the modes of cells 1 and 2, in r²SCAN without spin, by our plane-wave PAW DFT code, at constant volume and with no part for electrons or spins.", "known_error": "They weren't checked against measurements. They leave out anharmonicity, expansion, the glass transition and the configurational entropy.", "heat_capacity_j_per_g_k": {"100 K": 0.0986, "150 K": 0.128, "200 K": 0.148, "250 K": 0.164, "300 K": 0.176, "400 K": 0.191, "500 K": 0.199, "600 K": 0.205}, "vibrational_entropy_at_300_k_j_per_k_and_mole_of_atoms": 25.6, "zero_point_energy_mev_per_atom": 57.2}, "run_times": ["r²SCAN ground state and Kubo–Greenwood sums in our DFT code, 6 runs (100 atoms): 121 to 179 s each on 16 vCPUs (AMD EPYC).", "r²SCAN relaxation, perturbation theory and Allen–Feldman sums in our DFT code, 2 runs (100 atoms): 512 to 592 s each on 16 vCPUs (AMD EPYC)."]}